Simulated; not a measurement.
{"formula": "BaCuSn2Se4", "space_group": "Cmcm", "property": "electric field gradients and quadrupole couplings", "method": {"name": "r²SCAN+rVV10", "program": "dft", "known_error": "In our tests on 74 crystals, 83 quadrupole couplings of various elements lay typically 10% from the measured ones, and within 25% four times in five, though small ones can be far off."}, "notes": ["The gradients are for atoms at rest. Vzz is the tensor's principal value of largest size. A coupling is the size of eQVzz/h, for the isotope's tabulated quadrupole moment Q (Stone, IAEA, INDC(NDS)-0833, 2021). A site's number counts its element's sites in the structure's order.", "Spin–orbit coupling is left out, which can move the gradients at and beside Sn. In our tests it moved some heavy elements' by next to nothing, and Bi's in Bi₂Se₃ by over half."], "caution": "Some of these results are doubtful; see the notes after them.", "values": {"sites": {"Ba": {"Vzz_1e21_V_per_m2": 3.88, "asymmetry": 0.44, "isotope": "137Ba", "quadrupole_coupling_size_MHz": 22.2, "highest_NQR_line_MHz": 11.4}, "Cu": {"Vzz_1e21_V_per_m2": -2.37, "asymmetry": 0.18, "Vzz_axis": "along a", "isotope": "63Cu", "quadrupole_coupling_size_MHz": 12.6, "highest_NQR_line_MHz": 6.34}, "Sn": {"Vzz_1e21_V_per_m2": -2.75, "asymmetry": 0.48}, "Se1": {"Vzz_1e21_V_per_m2": -23.4, "asymmetry": 0.3}, "Se2": {"Vzz_1e21_V_per_m2": 14.9, "asymmetry": 0.71}, "Se3": {"Vzz_1e21_V_per_m2": 8.59, "asymmetry": 0.09}}}, "structure": {"cell": {"a": 4.233, "b": 13.649, "c": 14.489}, "sites": [["Ba", "4c", 0, 0.1071, 0.25], ["Cu", "4c", 0, 0.8396, 0.25], ["Sn", "8f", 0, 0.3672, 0.056], ["Se", "4a", 0, 0, 0], ["Se", "4c", 0, 0.4247, 0.25], ["Se", "8f", 0, 0.2711, 0.6168]], "relaxed_in": "r²SCAN+rVV10", "starting_structure": "a calculated one from the Alexandria database"}, "ground_state": {"method": "r²SCAN+rVV10", "program": "dft", "energy_above_hull_meV_per_atom": 49, "magnetic_order": "none"}, "notes_on_the_results": {"notes": ["By Löwdin's projections, Cu's d orbitals hold 9.79 electrons, and dxy + dx²−y² − (dxz + dyz)/2 − dz² is 0.00, with z along the axis of Vzz. These counts move charge from anions to cations, so they compare only between sites with like neighbours, and to about 0.03 electron. A positive imbalance makes Vzz more positive, but uneven p orbitals, which aren't counted, often outweigh it.", "At Ba, Sn, Se1, Se2 and Se3, a coarser mesh of k-points may change the gradient by up to a quarter, or by 0.04 × 10²¹ V/m² where it is small."]}, "run_times": {"this_property": ["r²SCAN+rVV10 single point with electric field gradients, 2 runs (16 atoms): 22 s (240 k-points) and 57 s (450 k-points) on 16 vCPUs (Intel Xeon).", "r²SCAN+rVV10 single point (16 atoms, 240 k-points): 57 s on 16 vCPUs (Intel Xeon).", "Together these used 36 vCPU-minutes."]}}